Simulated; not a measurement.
{"formula": "Rb4NpI7", "space_group": "C2/m", "property": "Mössbauer parameters", "of": {"nucleus": "237Np"}, "method": {"name": "r²SCAN", "program": "dft", "known_error": "In our tests its isomer shifts missed 6 measured ones by 6 mm/s on average, of a range of 92."}, "notes": ["The parameters are for atoms at rest. They are calculated with harder PAW data than usual. Velocities are for the γ ray of 59.54 keV. They are calculated without the U, on the structure and in the magnetic order that r²SCAN+U gave. The coupling is eQVzz, for the ground level's tabulated quadrupole moment Q of +3886 mb (Stone, IAEA, INDC(NDS)-0833, 2021).", "The isomer shift is against NpAl₂, from the density at the nucleus by a straight line that is fitted to the measured shifts of 6 sites. So few sites, of which only one is in a metal, make the known error itself unsure. The one of Np(VI) was missed by 16 mm/s when it was left out of the fit. We haven't compared this nucleus's calculated couplings with measured ones.", "Spin–orbit coupling is left out, which can move the gradients at and beside Np and I. In our tests it moved some heavy elements' by next to nothing, and Bi's in Bi₂Se₃ by over half.", "The gradients are those of the magnetic state, whose order, uneven filling of the orbitals or slight distortion can give a site a gradient or an asymmetry that the structure's symmetry forbids.", "The remaining notes are on the crystal's structure and ground state.", "The ground state's moments on neptunium are the spins alone, without the orbital moments that spin–orbit coupling brings. The real moments on neptunium, and their order, may be quite different, or they may vanish.", "r²SCAN+U can choose the wrong magnetic order, or give one to a crystal that really has none."], "caution": "The crystal's structure or ground state is in some doubt; see the notes after the results.", "structure": {"cell": {"a": 18.424, "b": 6.192, "c": 12.374, "beta": 105.78}, "sites": [["Rb", "4i", 0.244, 0, 0.6661], ["Rb", "4i", 0.4861, 0, 0.2939], ["Np", "2a", 0, 0, 0], ["I", "2b", 0, 0.5, 0], ["I", "4i", 0.1181, 0, 0.8606], ["I", "4i", 0.1203, 0, 0.232], ["I", "4i", 0.3545, 0, 0.4603]], "relaxed_in": "r²SCAN+U (U = 1 eV on Np)", "starting_structure": "a calculated one from the Alexandria database"}, "values": {"sites": {"Np": {"isomer_shift_mm_per_s": 28, "quadrupole_coupling_mm_per_s": null}}}, "ground_state": {"method": "r²SCAN+U", "program": "dft", "energy_above_hull_meV_per_atom": 61, "magnetic_order": "ferromagnetic", "kind_of_order_is_decided_in_this_method": false}, "notes_on_the_results": {"notes": ["At Np the calculation gives a quadrupole coupling eQVzz of ±29.52 mm/s, from Vzz = ±15.1 and η = 0.99, with Vzz in 10²¹ V/m².", "No quadrupole coupling is given as a value, since the f shell may be partly filled, and this calculation can't be relied on for which of its orbitals are filled.", "No hyperfine field is given, since at Np it usually comes mostly from the 5f electrons' orbital moment, which needs spin–orbit coupling.", "The remaining notes are on the crystal's structure and ground state.", "The magnetic order is undecided, since the lowest states are too close to rank with confidence.", "The electrons with a U may settle in several states, and this is the lowest that a search found in this cell."]}, "run_times": {"this_property": ["r²SCAN single point (12 atoms, 16 k-points, spin-polarised): 96 s on 4 vCPUs (Intel Xeon).", "r²SCAN single point (12 atoms, 60 k-points, spin-polarised): 55 s on 16 vCPUs (Intel Xeon).", "r²SCAN single point with electric field gradients (12 atoms, 60 k-points, spin-polarised, 800 eV cutoff): 2.2 min on 16 vCPUs (Intel Xeon).", "Together these used 56 vCPU-minutes."]}}